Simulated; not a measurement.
{"formula": "CaRh2GaSi", "space_group": "I4mm", "property": "optical response and colour of a metal", "method": {"name": "r²SCAN", "program": "dft", "known_error": "In our tests on 21 metals, its reflectance near 633 nm missed the measured one by 4 percentage points in the median, but by 19 to 28 in copper, TiN and AuAl₂, and in an earlier test by 38 in VN."}, "notes": ["The spectrum is that of independent particles, without local fields or spin–orbit coupling. The free electrons' damping isn't calculated, but taken as 0.1 eV. The transitions between bands are smeared by 0.1 eV, and their lifetimes, which would smooth peaks and dips, are left out.", "A reflectance is a flat surface's at normal incidence, and the colour is that of its mirror reflection in daylight. They and ε are means over polarisations. The film is free-standing and has that mean ε, and the sunlight is AM1.5G. The sphere is far smaller than the wavelength, and a value for a range is a mean over photon energy. The dip is the lowest clear local minimum from 390 to 750 nm, and its place is only rough.", "The lowest plasmon is taken as the first energy at which ε₁ rises through zero with an ε₂ under 2, or under 5 if that zero is sharp. The strongest peak of energy loss can lie far higher. Over 8 eV ε₁ often grazes zero, so the plasmon can be many eV wide, and another zero could have counted. Its energy hasn't been tested against measurement."], "values": {"unscreened_plasma_energy_of_free_electrons_eV": 4.53, "least_unscreened_plasma_energy_over_polarisations_eV": 4.03, "polarisation_of_plasmon_and_onset": "along c", "lowest_plasmon_eV": 14.26, "interband_onset_eV": null, "reflectance_percent": {"450 nm": 47, "550 nm": 50, "633 nm": 52, "650 nm": 52}, "permittivity_at_633_nm": {"ε1": -0.39, "ε2": 18}, "dip_in_reflectance": {"wavelength_nm": 470, "reflectance_percent": 46}, "interband_ε2": {"0.5 eV": 37, "0.75 eV": 23, "1 eV": 14, "1.25 eV": 15, "1.5 eV": 23, "2 eV": 17, "3 eV": 12, "5 eV": 5.0}, "plasmonic_quality_−ε1/ε2_at_633_nm": 0.02, "colour_CIELAB": {"L*": 76, "a*": 1, "b*": 3, "C*": 3}, "sunlight_absorbed_by_an_opaque_piece_percent": 45, "daylight_through_a_10_nm_film_percent": 28, "width_of_hyperbolic_range_eV": 0.0, "absorption_of_a_small_sphere_in_water_um2_per_um3": {"400 to 700 nm": 18, "700 to 1350 nm": 7.0}, "mean_interband_ε2_from_800_to_2500_nm": 20}, "structure": {"cell": {"a": 4.151, "c": 10.081}, "sites": [["Ca", "2a", 0, 0, 0], ["Rh", "4b", 0, 0.5, 0.242], ["Ga", "2a", 0, 0, 0.3755], ["Si", "2a", 0, 0, 0.6345]], "relaxed_in": "r²SCAN", "starting_structure": "a calculated one from the Open Quantum Materials Database"}, "ground_state": {"method": "r²SCAN", "program": "dft", "energy_above_hull_meV_per_atom": 0, "magnetic_order": "none"}, "notes_on_the_results": {"notes": ["The free electrons' plasma energy is 4.53 eV (4.0 across c and 5.4 along c). The plasmon is given for light polarised along c, where the crystal conducts best. That polarisation's ε₁ first rises through zero at 2.24 eV, but with an ε₂ of 8.9 that is too damped to count as a plasmon. The lowest zero that is sharp, or has little loss, is the plasmon at 14.26 eV.", "Up to 8 eV, the mean ε₂ of the transitions between bands has a local peak of 23 at 1.5 eV. For light polarised along c, the ε₂ of the transitions between bands is already over 1 at 0.3 eV, the lowest energy that is looked at, so no onset is given. A clear window, in which it stays under 1 just above the plasmon, is looked for only where the plasmon lies under 5 eV.", "At 633 nm, depending on the polarisation, it reflects 55% across c and 45% along c, a contrast of 9 points by the unrounded values.", "Between 0.5 and 5 eV, a small sphere of it in water absorbs with its most prominent peak at 4.75 eV, where its cross-section for each volume is 74 μm² per μm³ and ε is −1.1 + 4.4i for the polarisation that absorbs most. The sphere's plasmon needs ε₁ near −3.5 and a small ε₂.", "From 2.25 eV to 5.03 eV, ε₁ is negative for one polarisation and positive for another, and that is the widest of several such stretches. But to count as hyperbolic it has to be larger in size than ε₂ in both, and no such range is 0.05 eV wide. Within that stretch it comes nearest at 4.05 eV, where ε is −1.8 + 6.0i across c and 1.9 + 6.1i along c."]}, "run_times": {"this_property": ["r²SCAN single point with independent-particle optics (5 atoms, 864 k-points, 42 empty bands, k·p interpolation between the k-points): 8.0 min on 4 vCPUs (AMD EPYC)."]}}